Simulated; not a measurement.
{"series": "Exchange of hydroxide, oxide or water for C₁₀H₁₆N₂O₈, to give M(IV) with 1 × ethylenediaminetetraacetate, at a net charge of +2", "what_changes": "the element M", "about": "These values are gathered from the members' own records, and the series may have further members that aren't given here. A pair of members is compared in the methods that have both. The methods disagree on it if two put it in opposite orders, each by more than any stated margin, and it's otherwise too close to tell if one is within that margin. Signs are counted likewise. A percentage is null where the mean size is within the margin. Agreement between methods doesn't show that they're right.", "quantities": [{"quantity": "log₁₀ K of exchange, with 12 outer waters", "methods_and_checks": ["Single points in def2-TZVPD and SMD water, with any CCSD(T) in a local approximation (DLPNO) and near its basis limit, on B3LYP-D4's structures and vibrations of the lowest forms that a learned potential proposed, at 25 °C. Any CCSD(T) has ωB97M-V's outer waters. All methods share their arrangements, which scatter by about 6 kJ/mol a solute, so small differences between members may be chance. We found too few measured constants of this sort to check it. As a rough guide, this is the check of our binding constants. Against 553 binding constants that were measured, or follow from measured constants, ωB97M-V's values with 12 outer waters were 2.5 powers of ten off on average (50% of their mean size), with a mean error of +1.8."], "members": [{"member": "Ti", "note": "[TiO(H₂O)₅]²⁺ + C₁₀H₁₆N₂O₈ ⇌ [Ti(C₁₀H₁₄N₂O₈)(H₂O)₂]²⁺ + 4 H₂O. Its record lists a doubt.", "ωB97M-V": 4.2, "PBE0-D3(BJ)": 6.1, "r²SCAN-D4": 7.0}, {"member": "Zr", "note": "[Zr(OH)₂(H₂O)₆]²⁺ + C₁₀H₁₆N₂O₈ ⇌ [Zr(C₁₀H₁₄N₂O₈)(H₂O)₂]²⁺ + 6 H₂O. Its record lists a doubt.", "ωB97M-V": 14.4, "PBE0-D3(BJ)": 20.5, "r²SCAN-D4": 14.4}, {"member": "Hf", "note": "[Hf(OH)₂(H₂O)₆]²⁺ + C₁₀H₁₆N₂O₈ ⇌ [Hf(C₁₀H₁₄N₂O₈)(H₂O)₂]²⁺ + 6 H₂O.", "ωB97M-V": 15.6, "PBE0-D3(BJ)": 20.0, "r²SCAN-D4": 14.4}], "agreement": {"margin": 0.5, "all methods": {"on_each_member's_sign": {"agree": 3, "disagree": 0}, "on_each_pair's_order": {"agree": 2, "disagree": 0, "too_close_to_tell": 1}}, "PBE0-D3(BJ) against ωB97M-V": {"on_each_member's_sign": {"agree": 3, "disagree": 0}, "on_each_pair's_order": {"agree": 2, "disagree": 0, "too_close_to_tell": 1}, "mean_difference": 4.13, "mean_absolute_difference_as_percent_of_the_mean_size": 36.3, "mean_absolute_difference_in_changes_between_members_as_percent_of_their_mean_size": 36.8}, "r²SCAN-D4 against ωB97M-V": {"on_each_member's_sign": {"agree": 3, "disagree": 0}, "on_each_pair's_order": {"agree": 2, "disagree": 0, "too_close_to_tell": 1}, "mean_difference": 0.533, "mean_absolute_difference_as_percent_of_the_mean_size": 11.7, "mean_absolute_difference_in_changes_between_members_as_percent_of_their_mean_size": 35.1}}}, {"quantity": "log₁₀ K of exchange, with no outer waters", "methods_and_checks": ["Single points in def2-TZVPD and SMD water, with any CCSD(T) in a local approximation (DLPNO) and near its basis limit, on B3LYP-D4's structures and vibrations of the lowest forms that a learned potential proposed, at 25 °C. Each species' form was chosen by ωB97M-V, allowing for outer waters, and so needn't be its lowest without them, or in another method. We found too few measured constants of this sort to check it. As a rough guide, this is the check of our binding constants. Against 553 binding constants that were measured, or follow from measured constants, ωB97M-V's values with no outer waters were 9.3 powers of ten off on average (185% of their mean size), with a mean error of +9.3."], "members": [{"member": "Ti", "note": "[TiO(H₂O)₅]²⁺ + C₁₀H₁₆N₂O₈ ⇌ [Ti(C₁₀H₁₄N₂O₈)(H₂O)₂]²⁺ + 4 H₂O. Its record lists a doubt.", "ωB97M-V": 8.1, "PBE0-D3(BJ)": 9.7, "r²SCAN-D4": 10.0, "LC-ωPBE-D3(BJ)": 8.0}, {"member": "Zr", "note": "[Zr(OH)₂(H₂O)₆]²⁺ + C₁₀H₁₆N₂O₈ ⇌ [Zr(C₁₀H₁₄N₂O₈)(H₂O)₂]²⁺ + 6 H₂O. Its record lists a doubt.", "ωB97M-V": 21.7, "PBE0-D3(BJ)": 22.7, "r²SCAN-D4": 17.4, "LC-ωPBE-D3(BJ)": 25.2}, {"member": "Hf", "note": "[Hf(OH)₂(H₂O)₆]²⁺ + C₁₀H₁₆N₂O₈ ⇌ [Hf(C₁₀H₁₄N₂O₈)(H₂O)₂]²⁺ + 6 H₂O.", "ωB97M-V": 22.3, "PBE0-D3(BJ)": 22.9, "r²SCAN-D4": 17.5, "LC-ωPBE-D3(BJ)": 25.6}], "agreement": {"margin": 0.5, "all methods": {"on_each_member's_sign": {"agree": 3, "disagree": 0}, "on_each_pair's_order": {"agree": 2, "disagree": 0, "too_close_to_tell": 1}}, "PBE0-D3(BJ) against ωB97M-V": {"on_each_member's_sign": {"agree": 3, "disagree": 0}, "on_each_pair's_order": {"agree": 2, "disagree": 0, "too_close_to_tell": 1}, "mean_difference": 1.07, "mean_absolute_difference_as_percent_of_the_mean_size": 6.1, "mean_absolute_difference_in_changes_between_members_as_percent_of_their_mean_size": 7.0}, "r²SCAN-D4 against ωB97M-V": {"on_each_member's_sign": {"agree": 3, "disagree": 0}, "on_each_pair's_order": {"agree": 2, "disagree": 0, "too_close_to_tell": 1}, "mean_difference": -2.4, "mean_absolute_difference_as_percent_of_the_mean_size": 21.1, "mean_absolute_difference_in_changes_between_members_as_percent_of_their_mean_size": 47.2}, "LC-ωPBE-D3(BJ) against ωB97M-V": {"on_each_member's_sign": {"agree": 3, "disagree": 0}, "on_each_pair's_order": {"agree": 2, "disagree": 0, "too_close_to_tell": 1}, "mean_difference": 2.23, "mean_absolute_difference_as_percent_of_the_mean_size": 13.2, "mean_absolute_difference_in_changes_between_members_as_percent_of_their_mean_size": 25.4}}}, {"quantity": "the product's shortest bond from the centre to that ligand, in Å", "methods_and_checks": ["B3LYP-D4 in C-PCM water, with no outer waters. Each species' form was chosen by ωB97M-V, allowing for outer waters, and so needn't be its lowest without them, or in another method."], "members": [{"member": "Ti", "note": "In [Ti(C₁₀H₁₄N₂O₈)(H₂O)₂]²⁺.", "B3LYP-D4": 1.906}, {"member": "Zr", "note": "In [Zr(C₁₀H₁₄N₂O₈)(H₂O)₂]²⁺.", "B3LYP-D4": 2.074}, {"member": "Hf", "note": "In [Hf(C₁₀H₁₄N₂O₈)(H₂O)₂]²⁺.", "B3LYP-D4": 2.077}]}]}